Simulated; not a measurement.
{"material": "P2₁/c XeF₃(010) on Fm-3m PbSe(100)", "family": "junctions of semiconductors and insulators", "design": {"substrate": "PbSe", "film": "XeF3", "fit": 1}, "method": "One abrupt interface between two stoichiometric slabs in vacuum, at 0 K, with the film strained to the substrate. Indices are on the axes of each space group's standard setting. Each crystal was relaxed beforehand in r²SCAN+rVV10 in VASP. The learned potential PET-MAD ranked its faces and endings, and with D3 chose the arrangement, and but for magnetic metals and some other magnets set the film's thinning and inner displacements and each slab's far face, which DFT holds as they are. r²SCAN+rVV10 in our DFT code (PAW, 480 eV, dipole correction) relaxed up to 6 Å on each side of the interface, and the same atoms of each slab alone, for up to three pairs of endings. The values are those of the pair with the highest work of separation less the cost of its two cuts, which is the potential's less what the bare slabs gain in DFT. Band edges are those of the unstrained bulk crystals in HSE06, plus any spin–orbit shift, lined up by the atoms' potentials in each slab's middle, and followed to the interface along any field there. The spin–orbit shifts of PbSe are HSE06's own, on that build. They're how far the whole zone's edges move, against the mean potential, when the coupling is turned on. The spin–orbit shifts of XeF₃ are from r²SCAN in VASP.", "check_against_measurements": {"summary": "The valence offsets were compared with published measurements on 103 pairs, whatever face was measured, and the conduction offsets on 40, many of them derived from measured gaps. They were 0.91 and 0.93 eV off (root mean square). Half of the valence offsets were within 0.38 eV, but 19 missed by over 1 eV, and the worst by 3.9 eV. Sorted afterwards, those with a face that is said to be made neutral by a partly filled plane, or with a warning of a field, did no better than predicting no change, and those with a gap of over 6 eV were about 1.2 eV off. The work and the dipole are unchecked. About a fifth of the library was added after this comparison: most of its magnets, ordered alloys and semimetals, every crystal of over 24 atoms, and those with Pr, Nd or a noble gas.", "properties": {"valence offset": {"bar": "missed, with a mean error in a change of 0.92 eV, against a bar of 0.35 and 1.76 for predicting no change", "least_change_taken_as_resolved": "0.95 eV"}, "conduction offset": {"bar": "missed, with a mean error in a change of 0.70 eV, against a bar of 0.35 and 1.42 for predicting no change", "least_change_taken_as_resolved": "0.95 eV"}}}, "known_limit": "Our DFT code often warns that a k-mesh, which is shifted off Γ, lacks the crystal's symmetry. For 107 bulk crystals with that warning, the HSE06 gaps were within 0.1 eV of VASP's. Its effect on the slabs is untested.", "warnings": ["Nothing tests how far the two crystals would react in time, or whether this interface could be grown. Other faces, endings or oxygen contents can give very different values."], "caution": "Some of these results are doubtful; see the notes after them.", "substrate": {"formula": "PbSe", "space_group": "Fm-3m", "lattice_lengths_A": [6.145, 6.145, 6.145], "face": "(100)", "cells_in_the_ending": 1, "outer_planes_before_relaxing": "PbSe, PbSe at 3.1 Å", "on_the_relaxed_bare_face": "each element's outermost atom lies at a depth of 0.0 Å for Se and 0.1 Å for Pb", "hse06_gap_eV": 0.15, "r2scan_rvv10_gap_without_spin_orbit_coupling_eV": 0.57, "spin_orbit_coupling_included": true, "bare_ionisation_energy_eV": 4.52, "bare_electron_affinity_eV": 4.36}, "film": {"formula": "XeF3", "space_group": "P2_1/c", "lattice_lengths_A": [6.26, 7.213, 6.157], "face": "(010)", "cells_in_the_ending": 1, "outer_planes_before_relaxing": "F, F₂ at 0.7 Å, Xe₂ at 1.4 Å, F₂ at 2.1 Å", "on_the_relaxed_bare_face": "each element's outermost atom lies at a depth of 0.0 Å for F and 1.3 Å for Xe", "note": "The lattice lengths are the unstrained crystal's, and the bare levels the strained film's.", "hse06_gap_eV": 4.21, "r2scan_rvv10_gap_without_spin_orbit_coupling_eV": 3.42, "spin_orbit_coupling_included": true, "bare_ionisation_energy_eV": 8.99, "bare_electron_affinity_eV": 4.78}, "fit": "1 cell of XeF₃(010) on 2 of PbSe(100), with [100] along [001], in 37.8 Å² and 72 atoms; the film is strained by +1.2% and −3.1% in the plane and +1.1% along its normal", "values": {"valence_offset_eV": -1.79, "conduction_offset_eV": 2.27, "work_of_separation_J_per_m2": 0.54, "shortest_distance_across_A": 2.08, "interface_dipole_eV": 2.68, "alignment": "straddling (type I), with the lower conduction edge in PbSe and the higher valence edge in PbSe"}, "standard_errors": {}, "definitions": {"valence_offset_eV": "The film's valence edge less the substrate's.", "conduction_offset_eV": "The film's conduction edge less the substrate's.", "work_of_separation_J_per_m2": "The energy to part the interface into two relaxed slabs, with the film still strained.", "shortest_distance_across_A": "The shortest distance between an atom of the substrate and one of the film.", "interface_dipole_eV": "How far joining raises the film's levels against the substrate's, from where a common vacuum level puts them."}, "search": ["the learned potential PET-MAD, with D3's dispersion, relaxed 32 placings, and has a work of separation of 0.79 J/m² for this one", "PbSe ends, before relaxing and in one cell of its face, in PbSe, PbSe at 3.1 Å", "XeF₃ ends, before relaxing and in one cell of its face, in F, F₂ at 0.7 Å, Xe₂ at 1.4 Å, F₂ at 2.1 Å"], "other_endings": [], "bonding": "shortest distance across 2.08 Å (F–Pb, the film's atom first); contacts within 1.17 times their covalent radii and 0.7 Å of both atoms' shortest: F–Pb 2.6 per nm² at 2.08 Å", "structure": {"cell_A": [[4.345, 4.345, 0.0], [-4.345, 4.345, 0.0], [0.0, 0.0, 56.0]], "symbols": "Pb Se Pb Se Pb Se Pb Se Pb Se Pb Se Pb Se Pb Se Pb Se Pb Se Pb Se Pb Se Pb Se Pb Se Pb Se Pb Se F F F Xe Xe F F F F F F Xe Xe F F F F F F Xe Xe F F F F F F Xe Xe F F F F F F Xe Xe F F F", "substrate_atoms": 32, "positions_from_the_learned_potential_A": [[2.17, 2.17, 7.43], [-0.0, 8.68, 7.41], [4.34, 4.34, 10.31], [2.17, 2.17, 10.32], [2.17, 2.17, 13.52], [0.0, 0.0, 13.52], [0.0, 0.0, 16.59], [2.17, 2.17, 16.59], [2.17, 2.17, 19.66], [0.0, 0.0, 19.66], [0.0, 0.0, 22.74], [2.17, 2.17, 22.74], [2.18, 2.22, 25.94], [0.01, 0.02, 25.82], [0.08, 0.11, 28.95], [2.16, 2.25, 28.77], [2.17, 6.52, 7.43], [-0.0, 4.34, 7.41], [-0.0, 4.34, 10.31], [2.17, 6.51, 10.32], [-2.17, 2.17, 13.52], [0.0, 4.35, 13.52], [0.0, 4.35, 16.59], [-2.17, 2.17, 16.59], [-2.17, 2.17, 19.66], [0.0, 4.35, 19.66], [0.0, 4.35, 22.74], [-2.17, 2.17, 22.74], [-2.17, 2.19, 25.98], [-0.0, 4.37, 25.82], [0.02, 4.38, 28.96], [-2.15, 2.16, 28.84], [-3.24, 3.29, 48.59], [1.6, 1.84, 48.08], [1.47, 4.58, 47.97], [2.69, 3.23, 47.2], [-1.71, 3.3, 47.27], [-0.36, 6.28, 46.45], [3.74, 4.68, 46.38], [-0.17, 3.32, 45.95], [-2.39, 5.49, 44.93], [1.64, 6.84, 44.29], [1.8, 4.1, 44.21], [0.5, 5.43, 43.51], [0.5, 1.11, 43.51], [-0.78, 6.77, 42.83], [-0.64, 4.02, 42.72], [-0.95, 1.07, 42.09], [-3.14, 3.25, 41.18], [1.56, 1.84, 40.55], [1.41, 4.59, 40.43], [2.72, 3.26, 39.81], [-1.64, 3.29, 39.82], [-0.33, 6.25, 39.2], [3.87, 4.69, 39.08], [-0.15, 3.34, 38.45], [-2.31, 5.49, 37.54], [1.67, 6.85, 36.91], [1.81, 4.09, 36.8], [0.51, 5.43, 36.16], [0.6, 1.09, 36.13], [-0.79, 6.78, 35.44], [-0.67, 4.02, 35.4], [-0.83, 1.02, 34.65], [-3.04, 3.08, 33.8], [1.73, 1.82, 33.15], [1.4, 4.39, 33.36], [2.85, 3.33, 32.5], [-1.51, 3.19, 32.54], [-0.34, 6.21, 31.68], [-0.05, 0.15, 31.46], [0.09, 3.31, 31.16]], "relaxed_positions_A": [[2.17, 2.17, 7.43], [-0.0, 8.68, 7.41], [4.34, 4.34, 10.31], [2.17, 2.17, 10.32], [2.17, 2.17, 13.52], [0.0, 0.0, 13.52], [0.0, 0.0, 16.59], [2.17, 2.17, 16.59], [2.17, 2.17, 19.66], [0.0, 0.0, 19.66], [0.0, 0.0, 22.74], [2.17, 2.17, 22.74], [2.18, 2.34, 25.94], [0.01, 0.07, 25.72], [0.04, 0.38, 29.06], [2.14, 2.46, 28.78], [2.17, 6.52, 7.43], [-0.0, 4.34, 7.41], [-0.0, 4.34, 10.31], [2.17, 6.51, 10.32], [-2.17, 2.17, 13.52], [0.0, 4.35, 13.52], [0.0, 4.35, 16.59], [-2.17, 2.17, 16.59], [-2.17, 2.17, 19.66], [0.0, 4.35, 19.66], [0.0, 4.35, 22.74], [-2.17, 2.17, 22.74], [-2.18, 2.34, 25.96], [-0.0, 4.44, 25.78], [-0.05, 4.73, 29.42], [-2.19, 2.46, 28.8], [-3.33, 2.71, 48.81], [1.51, 1.26, 48.3], [1.39, 4.0, 48.19], [2.6, 2.65, 47.42], [-1.79, 2.72, 47.49], [-0.45, 5.7, 46.67], [3.66, 4.1, 46.6], [-0.25, 2.74, 46.17], [-2.48, 4.92, 45.14], [1.55, 6.26, 44.51], [1.71, 3.52, 44.42], [0.42, 4.85, 43.73], [0.41, 0.53, 43.73], [-0.87, 6.19, 43.05], [-0.72, 3.44, 42.94], [-1.03, 0.49, 42.31], [-3.22, 2.68, 41.4], [1.47, 1.26, 40.77], [1.32, 4.01, 40.65], [2.63, 2.68, 40.03], [-1.72, 2.71, 40.03], [-0.42, 5.67, 39.42], [3.79, 4.11, 39.3], [-0.23, 2.76, 38.66], [-2.39, 4.91, 37.76], [1.59, 6.27, 37.12], [1.73, 3.51, 37.02], [0.43, 4.85, 36.41], [0.49, 0.57, 36.35], [-0.8, 6.25, 35.8], [-0.77, 3.47, 35.71], [-1.05, 0.54, 35.08], [-2.99, 2.09, 33.88], [1.47, 0.5, 33.97], [1.39, 3.29, 33.88], [2.78, 2.57, 32.7], [-1.55, 2.69, 32.7], [-0.09, 6.18, 31.31], [0.21, 0.4, 31.13], [-0.06, 3.31, 31.33]], "largest_force_eV_per_A": 0.193}, "notes_on_the_results": {"warnings": ["Spin–orbit coupling may close or invert PbSe's gap, so its edges may be out by a few tenths of an eV.", "The joined cell has next to no gap in r²SCAN, so the offsets depend on how the states there are filled.", "The joined cell has rearranged, moving an atom of F in XeF₃ by 1.3 Å, and another search could end elsewhere.", "The crystals have begun to react or mix, and the values include that. These atoms have lost at least half of their shortest bonds to their own crystal, and are bonded to the other: 1 F of XeF₃ (from Xe to Pb).", "XeF₃ relaxed to a volume 11% under that of the measured structure from which it started.", "This crystal is an adduct of XeF₂ and XeF₄ molecules, and has no trivalent xenon.", "The comparison with measurements had no search of the whole zone, and took every spin–orbit shift from r²SCAN, so it doesn't test how the edges of PbSe are found here."]}, "run_times": ["structure search with the learned potential PET-MAD and D3 (72 atoms): 215 s on 16 vCPUs (AMD EPYC).", "r²SCAN+rVV10 potentials and edges of a bulk crystal in our DFT code, 2 runs (2 to 16 atoms): 4 to 9 s each on 16 vCPUs (AMD EPYC).", "HSE06 band edges of a bulk crystal in our DFT code, 2 runs (2 to 16 atoms): 6 to 10 s each on 16 vCPUs (AMD EPYC).", "r²SCAN+rVV10 relaxation of a slab in our DFT code, 4 runs (32 to 72 atoms): 89 to 1,549 s each on 16 vCPUs (AMD EPYC, Intel Xeon).", "r²SCAN+rVV10 single point of a slab in our DFT code, 3 runs (32 to 72 atoms): 15 to 134 s each on 16 vCPUs (AMD EPYC, Intel Xeon).", "HSE06 band edges of PbSe, at listed points and over the zone, in our DFT code (2 atoms): 9 s on 16 vCPUs (Intel Xeon).", "HSE06 band edges of PbSe over the zone, without and with spin–orbit coupling, each started from r²SCAN, in our DFT code (2 atoms): 41 s on 16 vCPUs (Intel Xeon).", "HSE06 band edges of XeF₃, at listed points and over the zone, in our DFT code (16 atoms): 18 s on 16 vCPUs (Intel Xeon)."]}